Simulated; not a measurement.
{"formula": "YCuGa2", "space_group": "R-3m", "property": "plasma frequency and Fermi velocity", "method": {"name": "r²SCAN", "program": "The DFT code and BoltzTraP2 26.3.1", "known_error": "In our tests on 28 metals, its plasma frequencies missed the measured ones by 13% in the median and were mostly too high, most of all in the magnets Fe and FeSn, at 1.7 and 2.6 times the measured."}, "notes": ["BoltzTraP2 interpolated the bands from 299 irreducible k-points. The sums over the Fermi surface are at 300 K, without spin–orbit coupling. The plasma frequency is Drude's, unscreened. All electrons are taken to have one mean free path λ, which isn't calculated. Correlations that make electrons heavier are left out."], "values": {"plasma_frequency_eV": 5.36, "rms_fermi_velocity_1e5_m_per_s": 7.76, "resistivity_times_mean_free_path_1e-16_ohm_m2": 13.6, "lowest_plasma_frequency_eV": 4.75, "highest_plasma_frequency_eV": 5.64, "resistivity_times_mean_free_path_along_best_axis_1e-16_ohm_m2": 12.3, "resistivity_times_mean_free_path_along_worst_axis_1e-16_ohm_m2": 17.0}, "structure": {"cell": {"a": 4.099, "c": 15.376}, "sites": [["Y", "3a", 0, 0, 0], ["Cu", "3b", 0, 0, 0.5], ["Ga", "6c", 0, 0, 0.2129]], "relaxed_in": "r²SCAN", "starting_structure": "a calculated one from the Alexandria database"}, "ground_state": {"method": "r²SCAN", "program": "dft", "energy_above_hull_meV_per_atom": 51, "magnetic_order": "none"}, "notes_on_the_results": {"notes": ["The plasma frequency is 5.64 eV in the ab plane and 4.75 along c, with a root mean square of 5.36. On their own k-mesh, these sums have 0.34 states per eV and atom at the Fermi level.", "The resistivity times λ is 12.3 × 10⁻¹⁶ Ω m² in the ab plane and 17.0 along c, with a harmonic mean of 13.6.", "The remaining notes are on the crystal's structure and ground state.", "The crystal lies 51 meV per atom above another structure of this formula, one built by analogy with a form of CeCuGa₂, in space group Cmcm."]}, "run_times": {"this_property": ["r²SCAN single point with band energies, 3 runs (4 atoms, 675 k-points): from 11 s (bands at 133 k-points) to 17 s (bands at 320 k-points) on 4 vCPUs (Intel Xeon), summing to 41 s.", "BoltzTraP2, band interpolation and Boltzmann transport, 2 runs (4 atoms, 4 bands): 8 s (299 irreducible k-points) and 9 s (133 irreducible k-points) on 4 vCPUs (AMD EPYC).", "Together these used 3.9 vCPU-minutes."]}}